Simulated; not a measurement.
{"formula": "CaLa4Cu6S10", "space_group": "P-1", "property": "electronic permittivity and Born charges", "method": {"name": "HSE06 perturbation theory, with the ions held, on the structure from r²SCAN", "program": "dft", "known_error": "In our tests of HSE06 on 19 crystals without moments, the electronic permittivity was typically 2% from the measured one, and at worst 35% too low."}, "notes": ["The indices and the reflectance, at normal incidence, hold well below the gap and above the vibrations, and the polarisability is by Clausius and Mossotti's relation. A single permittivity is a mean over directions, and the single index and the reflectance follow from the mean electronic permittivity. The principal indices are listed lowest first, and the birefringence is their spread.", "Tensors have x along a and y in the plane of a and b, and a Born tensor is that of the atom at its site's listed position, with a row for each direction of the field. An element's sites are numbered in the structure's order.", "The structure's stability wasn't tested in HSE06.", "The remaining notes are on the crystal's structure and ground state.", "r²SCAN puts Cu's and Ag's filled d levels too high, so such a compound's gap is typically 0.6 to 1.1 eV too narrow, and can close."], "caution": "Some of these results are doubtful; see the notes after them.", "values": {"electronic_permittivity": 7.1, "refractive_index": 2.66, "principal_refractive_indices": [2.613, 2.675, 2.702], "birefringence": 0.089, "reflectance_below_the_gap": 0.206, "electronic_polarisability_Å3_per_formula_unit": 66.8, "electronic_permittivity_tensor": [[6.9, 0, 0.15], [0, 7.24, -0.08], [0.15, -0.08, 7.15]], "born_charges_e": [{"site": "Ca", "mean": 2.44, "tensor": [[2.34, 0.08, -0.27], [-0.1, 2.65, 0.04], [-0.25, 0.28, 2.31]]}, {"site": "La1", "mean": 4.45, "tensor": [[4.35, -0.04, -0.04], [-0.16, 4.6, -0.07], [0.03, -0.43, 4.41]]}, {"site": "La2", "mean": 4.38, "tensor": [[4.28, 0.11, 0.15], [0.34, 4.78, 0.04], [0.21, 0.23, 4.07]]}, {"site": "Cu1", "mean": 0.7, "tensor": [[0.51, 0, -0.01], [0.04, 0.78, -0.23], [0.03, -0.16, 0.82]]}, {"site": "Cu2", "mean": 0.63, "tensor": [[0.7, 0.06, 0], [0.12, 0.61, 0.16], [-0.08, 0.07, 0.59]]}, {"site": "Cu3", "mean": 0.77, "tensor": [[0.56, -0.01, -0.01], [-0.11, 0.78, 0.01], [0.06, -0.01, 0.96]]}, {"site": "S1", "mean": -2.45, "tensor": [[-2.38, -0.58, 0.06], [-0.71, -2.74, 0.09], [0.01, 0.04, -2.24]]}, {"site": "S2", "mean": -2.39, "tensor": [[-2.39, 0.52, 0.15], [0.62, -2.48, 0.04], [0.15, 0.05, -2.29]]}, {"site": "S3", "mean": -2.4, "tensor": [[-2.13, -0.5, -0.25], [-0.41, -2.64, 0.08], [-0.21, 0.27, -2.43]]}, {"site": "S4", "mean": -2.32, "tensor": [[-2.26, 0.31, 0.18], [0.29, -2.24, 0.03], [0.06, 0.05, -2.45]]}, {"site": "S5", "mean": -2.6, "tensor": [[-2.4, 0.08, -0.12], [0.02, -2.78, -0.16], [-0.13, -0.25, -2.61]]}]}, "structure": {"cell": {"a": 6.647, "b": 7.354, "c": 8.931, "alpha": 95.66, "beta": 105.8, "gamma": 90.33}, "sites": [["Ca", "1a", 0, 0, 0], ["La", "2i", 0.2265, 0.4273, 0.3314], ["La", "2i", 0.4354, 0.0902, 0.7446], ["Cu", "2i", 0.0607, 0.8335, 0.4505], ["Cu", "2i", 0.161, 0.3958, 0.9274], ["Cu", "2i", 0.2725, 0.6993, 0.8476], ["S", "2i", 0.0318, 0.9046, 0.7042], ["S", "2i", 0.1774, 0.407, 0.6723], ["S", "2i", 0.1942, 0.6781, 0.0864], ["S", "2i", 0.3786, 0.207, 0.0778], ["S", "2i", 0.4131, 0.7711, 0.4989]], "relaxed_in": "r²SCAN", "starting_structure": "a guess, made by putting other elements into another crystal's structure, and relaxing or resizing it with learned potentials"}, "ground_state": {"method": "r²SCAN", "program": "dft", "energy_above_hull_meV_per_atom": 4, "magnetic_order": "none"}, "notes_on_the_results": {"notes": ["Those differ slightly, which adds to the error of any difference between the runs, and can by itself fail a check.", "The field's first k-mesh was too coarse, so HSE06's response is from a finer one."]}, "run_times": {"this_property": ["HSE06 single point (21 atoms, 12 k-points): 13 s on 16 vCPUs (AMD EPYC).", "HSE06 DFPT permittivity and Born charges with their ground state (21 atoms, 12 k-points): 8.9 min on 32 vCPUs (AMD EPYC).", "r²SCAN DFPT permittivity and Born charges with their ground state (21 atoms, 12 k-points): 2.5 min on 16 vCPUs (Intel Xeon).", "r²SCAN DFPT permittivity and Born charges with their ground state (21 atoms, 40 k-points, further k-points of its own for the field's response): 46 s on 16 vCPUs (AMD EPYC).", "HSE06 DFPT permittivity and Born charges with their ground state (21 atoms, 48 k-points, further k-points of its own for the field's response): 4.2 min on 32 vCPUs (AMD EPYC).", "Together these used 8.0 vCPU-hours."]}}